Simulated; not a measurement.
{"formula": "TbNb6Sn6", "space_group": "P6/mmm", "property": "Mössbauer parameters", "of": {"nucleus": "119Sn"}, "method": {"name": "r²SCAN", "program": "our DFT code", "known_error": "In our tests its isomer shifts missed 27 measured ones by 0.12 mm/s on average, and its splittings were typically a quarter off, and too large for tin(II)."}, "notes": ["The parameters are for atoms at rest. Velocities are for the γ ray of 23.87 keV. The splitting has the sign of eQVzz, for the excited level's tabulated quadrupole moment Q of −132 mb (Stone, IAEA, INDC(NDS)-0833, 2021). A site's number counts its element's sites in the structure's order.", "The isomer shift is against CaSnO₃ or SnO₂, from the density at the nucleus by a straight line that is fitted to the measured shifts of 27 sites. How well it ranks similar crystals hasn't been tested. Any hyperfine field from the 4f moments of Tb is left out.", "Spin–orbit coupling is left out, which can move the gradients at and beside Sn. In our tests it moved some heavy elements' by next to nothing, and Bi's in Bi₂Se₃ by over half.", "The remaining notes are on the crystal's structure and ground state.", "Tb is calculated as trivalent, with its 4f electrons held in the core, so their moment and levels are left out. Its PAW file is pslibrary's, regenerated with an added f projector that was set by agreement with VASP.", "The ground state's values with spin–orbit coupling are our DFT code's without it, plus the changes that VASP finds in r²SCAN, since our DFT code can't add it with our PAW files that hold 4f electrons in the core."], "structure": {"cell": {"a": 5.779, "c": 9.615}, "sites": [["Tb", "1a", 0, 0, 0], ["Nb", "6i", 0.5, 0, 0.2496], ["Sn", "2c", "1/3", "2/3", 0], ["Sn", "2d", "1/3", "2/3", 0.5], ["Sn", "2e", 0, 0, 0.3252]], "relaxed_in": "r²SCAN", "starting_structure": "a measured one from the Crystallography Open Database"}, "values": {"sites": {"Sn1": {"isomer_shift_mm_per_s": 1.72, "quadrupole_splitting_mm_per_s": 1.63, "Vzz_1e21_V_per_m2": -19.6, "asymmetry": 0, "Vzz_axis": "along c"}, "Sn2": {"isomer_shift_mm_per_s": 1.92, "quadrupole_splitting_mm_per_s": 2.13, "Vzz_1e21_V_per_m2": -25.7, "asymmetry": 0, "Vzz_axis": "along c"}, "Sn3": {"isomer_shift_mm_per_s": 1.76, "quadrupole_splitting_mm_per_s": -1.51, "Vzz_1e21_V_per_m2": 18.2, "asymmetry": 0, "Vzz_axis": "along c (towards a neighbouring Tb)"}}, "mean_isomer_shift_mm_per_s": 1.8}, "ground_state": {"method": "r²SCAN", "program": "our DFT code", "energy_above_hull_meV_per_atom": 0, "magnetic_order_without_4f_moments": "none"}, "notes_on_the_results": {"notes": ["By Löwdin's projections, Sn1's valence shell holds 1.28 s and 2.93 p electrons, of which the p orbital along the axis of Vzz holds 1.09 electrons, and the two across it 0.92 each on average; Sn2's valence shell holds 1.35 s and 2.69 p electrons, of which the p orbital along the axis of Vzz holds 1.07 electrons, and the two across it 0.81 each on average; Sn3's valence shell holds 1.34 s and 2.86 p electrons, of which the p orbital along the axis of Vzz holds 0.84 electrons, and the two across it 1.01 each on average. These counts move charge from anions to cations, so they compare only between sites with like neighbours, and to about 0.03 electron. In our tests such counts followed large changes of a gradient, but not always those of about 10%. In a few test crystals an s electron was worth about +3.6 mm/s of shift, and a p electron −0.4."]}, "run_times": {"this_property": ["Our DFT code, r²SCAN single point with electric field gradients (13 atoms, 847 k-points): 9 s on 16 vCPUs (AMD EPYC).", "Our DFT code, r²SCAN single point with electric field gradients (13 atoms, 405 k-points): 17 s on 4 vCPUs (AMD EPYC).", "Our DFT code, r²SCAN single point (13 atoms, 405 k-points): 24 s on 4 vCPUs (AMD EPYC).", "Together these used 5.1 vCPU-minutes."]}}